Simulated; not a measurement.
{"material": "amorphous SiO₂/largely crystalline HfO₂ with an oxide layer of 75% Pa and 25% B", "family": "dipole layers between amorphous silica and largely crystalline hafnia", "design": {"dopant": "B", "codopant": "Pa", "share": 75}, "added_cations_1e14_per_cm2": {"B": 1.81, "Pa": 5.44}, "method": "Learned potentials made this structure. NEP89 quenched the two films, and PET-MAD relaxed them, and then, with every mass set to 25 u, melted the middle of the stack at 5000 K, held it at 3200 K for 4.5 ps, cooled it to 1400 K in 9 ps and then to 100 K, and relaxed it. r²SCAN at 500 eV (PAW, Γ point, dipole correction) then relaxed it for up to 12 steps, towards 0.12 eV/Å. Atoms tagged 0 stayed where the potentials put them, and those tagged 2 moved as one body. The undoped stacks' and crystalline oxides' values were calculated beforehand in the DFT code, with the same PAW files. A threshold shift is the vacuum step of a blank, which is the same stack with a layer of HfO₂, less this stack's.", "check_against_measurements": "This method missed its check: for six elements, differences between mean shifts were 0.32 V off, where 0.25 was allowed and predicting no change gives 0.44. That supports a large change's direction, and not its size. The other quantities are unchecked. No measured shift was compared for B. No measured shift was compared for Pa.", "limits": "There is no silicon channel, gate metal or fixed charge, and the layer was put at the interface by hand. The potentials have no explicit long-range electrostatics. PET-MAD's energies favour large dipoles more than r²SCAN's do, so it probably exaggerates differences between layers. The slab's free faces can set its gap. The melt's height is fixed by an assumed volume for each oxide, which the added thickness mostly repeats.", "note": "This is one small glass. Its step scatters from glass to glass by 0.6 to 1.2 V, depending on the layer, so only the mean of many is a prediction. A state's shares are as the DFT code divides it among the atoms, and another division would give other shares.", "zero_of_the_shifts": "The blank only adds HfO₂ to HfO₂, which should shift nothing, yet its vacuum step lies 0.26 ± 0.05 V from that of the stack with no layer, for an unknown cause. So the zero of these shifts is unsure by about that much, and those from the blank were mostly more negative than the measured ones. This layer's mean shift is negative from the blank and positive from the stack with no layer, so the calculation doesn't show which way it moves a threshold.", "threshold_shift_of_all_cells_V": {"mean": -0.244, "standard_error": 0.064, "cells": 126, "mean_from_the_stack_with_no_layer": 0.022}, "r2SCAN": {"vacuum_step_hafnia_less_silica_eV": -1.997, "slab_gap_eV": 2.787, "highest_filled_state_shares": {"O": 0.93, "Si": 0.01, "Hf": 0.02, "Pa": 0.03, "B": 0.02}, "lowest_empty_state_shares": {"O": 0.11, "Si": 0.0, "Hf": 0.01, "Pa": 0.88, "B": 0.0}, "threshold_shift_V": 0.317, "largest_force_left_eV_per_angstrom": 0.994, "dopants": {"B": {"effective_coordination_number": 2.98, "oxygen_bond_angstrom": 1.36, "share_of_its_oxygens_on_Si": 0.33, "share_of_its_oxygens_on_Hf": 0.17}, "Pa": {"effective_coordination_number": 6.02, "oxygen_bond_angstrom": 2.204, "share_of_its_oxygens_on_Si": 0.19, "share_of_its_oxygens_on_Hf": 0.66}}, "Si_O_Si_bridges": 44, "oxygens_on_one_Si": 8, "O_O_bonds": 0}, "structure_from_the_learned_potentials": {"cell_angstrom": [10.5, 10.5, 30.0], "elements": "O O Si O O Si O Si Si O O O Si O O O O O O O O O O Si O O O O O Si Si O Si Si O O O O Si O O O O Si Si O Si Si Si O O Si Si O Si O O O Si O O O Si O Si O O Si O O O Si O O Hf O O O Hf O Hf O O O O O O Hf O O Hf O O O O O Hf O Hf O Hf O Hf O Hf Hf O Hf Hf Hf O Hf O O Hf O O Hf O Hf O Hf O O O O O O O O Hf Hf O Hf O O O O Hf O Hf O O O O O Pa O Pa Pa O O O O O Pa O O O O B B O Pa O O O O Pa O", "tags": "10111001000001111011110001100110010111100010001010000010110100100001101012122121121112211211112112221122221222212121212211221221111211122221121211111111111111111111111111", "positions_angstrom": [[6.065, 8.039, 14.082], [4.267, 9.809, 9.046], [2.266, 1.399, 11.894], [0.688, 1.818, 11.836], [0.696, 4.429, 12.021], [1.011, 0.326, 6.999], [6.202, 9.382, 7.126], [7.281, 0.07, 12.427], [4.406, 6.244, 7.468], [1.91, 1.123, 5.898], [3.037, 5.492, 7.858], [6.726, 3.792, 5.438], [10.164, 8.204, 6.886], [1.104, 6.412, 10.26], [7.666, 0.051, 14.022], [2.504, 0.017, 12.74], [8.917, 3.425, 11.609], [7.624, 4.59, 7.856], [2.254, 9.054, 10.608], [5.765, 9.984, 12.329], [3.11, 2.618, 12.517], [2.772, 1.092, 10.377], [8.337, 10.475, 8.116], [10.288, 6.881, 9.428], [7.386, 8.302, 9.165], [1.797, 3.975, 9.583], [8.208, 9.558, 11.493], [5.408, 3.419, 7.72], [9.9, 5.67, 8.422], [2.545, 8.957, 12.215], [5.553, 8.389, 12.593], [10.489, 1.35, 7.704], [3.357, 1.663, 6.424], [1.659, 5.003, 10.84], [8.288, 2.269, 6.785], [3.113, 5.112, 11.547], [3.245, 4.667, 14.188], [8.635, 3.766, 17.383], [7.83, 8.155, 10.723], [9.252, 4.658, 5.934], [2.946, 2.609, 7.705], [0.332, 9.541, 6.273], [6.524, 7.582, 11.526], [2.288, 4.052, 8.034], [7.985, 3.82, 6.466], [8.599, 2.178, 9.42], [7.793, 2.697, 10.717], [4.647, 9.438, 7.505], [2.779, 10.189, 9.574], [0.233, 6.815, 6.251], [1.908, 10.267, 8.223], [6.268, 4.406, 8.709], [8.918, 1.454, 8.023], [4.84, 5.424, 6.102], [3.694, 4.122, 12.707], [10.433, 8.205, 8.5], [1.386, 8.13, 12.969], [6.627, 3.709, 10.133], [7.622, 9.087, 7.78], [9.142, 7.185, 10.569], [4.16, 0.255, 6.652], [5.475, 5.844, 8.676], [10.315, 3.103, 12.354], [4.175, 7.852, 7.258], [10.364, 5.351, 6.89], [8.543, 8.26, 6.727], [1.026, 4.237, 7.032], [0.479, 7.96, 14.297], [0.261, 4.385, 20.919], [4.233, 2.712, 5.508], [7.226, 1.511, 11.66], [5.255, 3.833, 6.123], [6.176, 3.478, 14.719], [6.69, 0.84, 24.502], [6.923, 2.641, 20.503], [6.693, 4.339, 24.511], [1.439, 0.838, 24.502], [5.648, 0.702, 17.097], [2.734, 9.58, 24.133], [0.266, 0.661, 20.872], [4.373, 0.908, 18.826], [9.46, 2.588, 22.742], [10.245, 2.397, 18.999], [8.663, 8.174, 16.636], [7.973, 9.776, 18.619], [9.131, 7.84, 24.554], [6.738, 6.086, 22.55], [9.133, 7.858, 18.544], [1.201, 4.242, 18.739], [6.735, 9.59, 22.544], [6.94, 6.185, 20.397], [8.03, 0.938, 20.511], [2.85, 8.028, 19.789], [8.213, 6.102, 18.752], [6.739, 2.596, 22.548], [5.979, 2.851, 18.705], [6.604, 3.627, 16.618], [1.487, 6.084, 22.55], [2.737, 2.584, 24.136], [6.691, 7.841, 24.503], [6.792, 9.554, 20.43], [3.273, 2.636, 18.796], [7.986, 9.586, 24.128], [4.207, 9.582, 22.742], [0.073, 0.838, 23.028], [7.987, 2.586, 24.132], [5.474, 0.986, 20.741], [7.987, 6.086, 24.135], [2.735, 6.081, 24.137], [0.072, 7.836, 23.029], [3.88, 7.834, 24.56], [1.247, 10.285, 16.847], [3.885, 4.332, 24.562], [5.237, 9.527, 19.166], [5.321, 7.834, 23.032], [2.729, 0.704, 20.155], [4.209, 6.084, 22.749], [9.534, 0.576, 19.228], [1.438, 7.833, 24.505], [0.076, 4.337, 23.032], [8.126, 7.978, 20.378], [1.648, 9.554, 20.457], [9.131, 0.834, 24.553], [9.458, 9.588, 22.736], [9.413, 7.833, 13.98], [3.879, 0.828, 24.555], [1.489, 2.594, 22.549], [2.953, 4.37, 20.627], [1.34, 1.622, 16.158], [0.386, 9.496, 18.756], [4.424, 4.337, 19.137], [5.326, 4.336, 23.036], [3.95, 8.174, 12.433], [1.627, 2.751, 20.129], [8.156, 4.211, 20.375], [4.212, 2.586, 22.748], [1.485, 9.585, 22.546], [9.135, 4.335, 24.556], [5.321, 0.834, 23.03], [5.704, 7.811, 20.987], [9.633, 4.536, 18.959], [1.442, 4.336, 24.51], [0.822, 4.399, 15.984], [9.459, 6.087, 22.746], [0.45, 7.84, 20.941], [0.904, 9.104, 15.371], [4.394, 7.922, 18.011], [5.542, 6.13, 18.936], [7.211, 10.228, 16.206], [7.697, 6.847, 14.985], [5.616, 4.343, 20.884], [5.29, 4.168, 12.632], [9.325, 5.309, 15.207], [3.091, 10.037, 17.689], [9.728, 0.492, 17.055], [9.899, 2.497, 16.009], [7.081, 5.36, 13.58], [3.587, 7.183, 16.183], [4.573, 4.121, 16.982], [7.77, 1.869, 16.046], [0.129, 5.44, 15.37], [6.201, 4.326, 13.654], [3.127, 5.845, 18.333], [1.662, 6.107, 20.173], [10.012, 2.793, 13.917], [6.011, 8.487, 16.764], [6.744, 5.595, 16.34], [0.942, 6.52, 15.047], [2.936, 5.211, 16.165], [0.16, 6.48, 18.606]]}, "structure_after_r2SCAN": {"cell_angstrom": [10.5, 10.5, 30.0], "elements": "O O Si O O Si O Si Si O O O Si O O O O O O O O O O Si O O O O O Si Si O Si Si O O O O Si O O O O Si Si O Si Si Si O O Si Si O Si O O O Si O O O Si O Si O O Si O O O Si O O Hf O O O Hf O Hf O O O O O O Hf O O Hf O O O O O Hf O Hf O Hf O Hf O Hf Hf O Hf Hf Hf O Hf O O Hf O O Hf O Hf O Hf O O O O O O O O Hf Hf O Hf O O O O Hf O Hf O O O O O Pa O Pa Pa O O O O O Pa O O O O B B O Pa O O O O Pa O", "tags": "10111001000001111011110001100110010111100010001010000010110100100001101012122121121112211211112112221122221222212121212211221221111211122221121211111111111111111111111111", "positions_angstrom": [[6.097, 7.818, 13.978], [4.267, 9.809, 9.046], [2.412, 1.576, 11.851], [0.846, 2.032, 11.927], [0.793, 4.649, 11.944], [1.011, 0.326, 6.999], [6.202, 9.382, 7.126], [7.314, 0.101, 12.355], [4.406, 6.244, 7.468], [1.91, 1.123, 5.898], [3.037, 5.492, 7.858], [6.726, 3.792, 5.438], [10.164, 8.204, 6.886], [1.181, 6.517, 10.163], [7.737, 0.133, 13.94], [2.636, 0.19, 12.71], [9.007, 3.461, 11.556], [7.624, 4.59, 7.856], [2.269, 9.171, 10.626], [5.814, 9.976, 12.36], [3.348, 2.791, 12.369], [2.819, 1.19, 10.327], [8.337, 10.475, 8.116], [10.288, 6.881, 9.428], [7.386, 8.302, 9.165], [1.773, 3.985, 9.569], [8.225, 9.567, 11.449], [5.408, 3.419, 7.72], [9.9, 5.67, 8.422], [2.601, 9.126, 12.208], [5.565, 8.375, 12.557], [10.489, 1.35, 7.704], [3.357, 1.663, 6.424], [1.748, 5.119, 10.722], [8.288, 2.269, 6.785], [3.254, 5.239, 11.285], [3.297, 4.995, 13.882], [8.322, 3.865, 17.585], [7.848, 8.15, 10.699], [9.252, 4.658, 5.934], [2.946, 2.609, 7.705], [0.332, 9.541, 6.273], [6.513, 7.596, 11.463], [2.288, 4.052, 8.034], [7.985, 3.82, 6.466], [8.599, 2.178, 9.42], [7.839, 2.742, 10.704], [4.647, 9.438, 7.505], [2.795, 10.262, 9.557], [0.233, 6.815, 6.251], [1.908, 10.267, 8.223], [6.268, 4.406, 8.709], [8.918, 1.454, 8.023], [4.84, 5.424, 6.102], [3.853, 4.335, 12.493], [10.433, 8.205, 8.5], [1.409, 8.338, 12.958], [6.655, 3.729, 10.134], [7.622, 9.087, 7.78], [9.155, 7.171, 10.584], [4.16, 0.255, 6.652], [5.475, 5.844, 8.676], [10.431, 3.332, 12.305], [4.175, 7.852, 7.258], [10.364, 5.351, 6.89], [8.543, 8.26, 6.727], [1.026, 4.237, 7.032], [0.47, 8.224, 14.246], [0.106, 5.044, 20.62], [4.233, 2.712, 5.508], [7.252, 1.559, 11.648], [5.255, 3.833, 6.123], [5.888, 3.709, 14.605], [6.596, 1.576, 24.2], [6.888, 3.383, 20.24], [6.599, 5.075, 24.21], [1.345, 1.573, 24.201], [5.766, 1.649, 16.871], [2.64, 10.316, 23.832], [0.236, 1.447, 20.556], [4.352, 1.661, 18.628], [9.366, 3.323, 22.441], [10.488, 2.968, 18.45], [8.5, 8.736, 16.438], [7.938, 10.462, 18.376], [9.038, 8.575, 24.253], [6.644, 6.822, 22.248], [9.069, 8.548, 18.355], [1.063, 5.03, 18.534], [6.641, 10.325, 22.243], [6.814, 6.895, 20.113], [8.001, 1.706, 20.198], [2.749, 8.693, 19.516], [8.128, 6.775, 18.481], [6.645, 3.332, 22.246], [5.733, 3.474, 18.592], [6.471, 3.646, 16.503], [1.393, 6.819, 22.248], [2.643, 3.319, 23.834], [6.597, 8.576, 24.202], [6.694, 10.267, 20.152], [3.145, 3.344, 18.581], [7.892, 10.322, 23.827], [4.113, 10.318, 22.441], [-0.021, 1.573, 22.727], [7.893, 3.321, 23.831], [5.442, 1.666, 20.492], [7.893, 6.822, 23.834], [2.642, 6.817, 23.836], [-0.022, 8.572, 22.728], [3.786, 8.569, 24.259], [1.18, 10.765, 16.587], [3.791, 5.068, 24.26], [5.2, 10.273, 18.815], [5.227, 8.57, 22.731], [2.727, 1.341, 19.882], [4.115, 6.82, 22.448], [9.5, 1.315, 18.942], [1.344, 8.569, 24.204], [-0.018, 5.073, 22.731], [8.009, 8.664, 20.117], [1.592, 10.237, 20.186], [9.037, 1.57, 24.252], [9.364, 10.323, 22.435], [9.449, 7.856, 13.932], [3.785, 1.564, 24.254], [1.395, 3.329, 22.247], [2.862, 5.137, 20.345], [1.28, 2.029, 15.824], [0.314, 10.182, 18.51], [4.311, 5.068, 18.848], [5.232, 5.072, 22.735], [3.948, 8.255, 12.458], [1.548, 3.445, 19.859], [8.073, 4.972, 20.17], [4.118, 3.322, 22.447], [1.391, 10.32, 22.245], [9.041, 5.07, 24.254], [5.227, 1.57, 22.729], [5.59, 8.558, 20.673], [9.463, 5.203, 18.673], [1.348, 5.072, 24.209], [1.219, 4.776, 15.946], [9.365, 6.822, 22.444], [0.342, 8.576, 20.638], [0.753, 9.472, 15.226], [4.258, 8.658, 17.725], [5.437, 6.884, 18.638], [7.344, 10.761, 16.074], [7.778, 6.92, 14.963], [5.531, 5.094, 20.586], [5.445, 4.553, 12.49], [9.593, 5.611, 15.862], [3.034, 10.574, 17.373], [9.648, 1.026, 16.781], [9.956, 3.072, 15.934], [7.418, 5.282, 13.637], [3.602, 7.893, 15.871], [4.516, 4.64, 16.757], [7.934, 2.396, 15.592], [0.392, 5.799, 15.646], [6.287, 4.492, 13.582], [3.062, 6.514, 17.933], [1.548, 6.783, 19.856], [10.12, 3.311, 13.886], [5.885, 9.305, 16.451], [6.831, 5.725, 16.232], [1.023, 6.912, 15.136], [3.193, 5.838, 15.749], [0.061, 7.2, 18.356]]}, "run_times": ["melt and quench of 2 cells with the learned potential PET-MAD, 64 runs (170 atoms): 2,174 to 5,826 s each on 4 vCPUs (AMD EPYC, Intel Xeon).", "r²SCAN relaxation, 128 runs (170 atoms): 224 to 2,794 s each on 16 vCPUs (AMD EPYC, Intel Xeon).", "HSE06 single point, 4 runs (170 atoms): 547 to 1,471 s each on 16 vCPUs (AMD EPYC, Intel Xeon)."]}